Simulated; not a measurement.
{"formula": "Sc2Te3", "space_group": "Fdd2", "property": "Bader charges", "method": {"name": "r²SCAN+rVV10, with Bader's analysis of the density", "program": "our DFT code", "known_error": "In our tests on over 100 crystals, our DFT code's and VASP's mean charges of an element differed by 0.01 e in the median, and by about 0.3 e at most, in perchlorates, where our DFT code's match a calculation with all the electrons."}, "notes": ["A Bader charge is not an oxidation state: in a salt it's usually smaller, and in an alloy it also counts how the atoms share the space.", "Our own script averages the atoms' charges, and gives any maximum of the density on a bond between two like atoms of a non-metal or metalloid to those atoms.", "The values leave out spin–orbit coupling.", "The remaining notes are on the crystal's structure and ground state.", "Without spin–orbit coupling, a narrow gap in r²SCAN+rVV10 of a compound of Sb, Te, Hg or Tl can be too wide as well as too narrow.", "With spin–orbit coupling a gap in r²SCAN+rVV10 is usually too narrow, so it needn't be nearer the real one than the gap without."], "values": {"mean_charges_e": {"Sc": 1.67, "Te": -1.11}, "mean_basin_volumes_Å3": {"Sc": 12.0, "Te": 43.0}}, "structure": {"cell": {"a": 11.969, "b": 12.85, "c": 7.962}, "sites": [["Sc", "16b", 0.0473, 0.1323, 0], ["Te", "8a", 0, 0, 0.6984], ["Te", "16b", 0.0773, 0.1983, 0.351]], "relaxed_in": "r²SCAN+rVV10", "starting_structure": "a calculated one from the Alexandria database"}, "ground_state": {"method": "r²SCAN+rVV10", "program": "our DFT code", "energy_above_hull_meV_per_atom": 96, "magnetic_order": "none"}, "notes_on_the_results": {"notes": ["The remaining notes are on the crystal's structure and ground state.", "The crystal lies 96 meV per atom above another structure of this formula, a measured one (COD 9008008) in space group Fddd."]}, "run_times": {"this_property": ["Our DFT code, r²SCAN+rVV10 single point with Bader charges (10 atoms, 189 k-points): 48 s on 4 vCPUs (AMD EPYC)."]}}